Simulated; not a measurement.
{"formula": "Cu2InGaS4", "space_group": "I-42m", "property": "lattice thermal conductivity", "of": {"temperature_K": 300}, "method": {"name": "the phonons' Boltzmann equation with three-phonon, four-phonon and isotope scattering, and wave-like tunnelling between branches, on forces from r²SCAN", "program": "The DFT code, phono3py 4.13 and FourPhonon 1.3, with our own scripts for the force constants", "known_error": "In our test of r²SCAN near 300 K on 44 crystals that are bonded in three dimensions, it lay typically 13% above single crystals' measured values and 50% above polycrystals', and one in ten was off by a factor of 2."}, "notes": ["In and Ga are ordered here on sites with like surroundings, over which a real sample may mix them at random. The conductivity is the ordered model's. Scattering by disorder is left out, so the disordered alloy's may be several times lower, above all where it mixes unlike masses.", "The conductivity is a mean over directions, for the perfect lattice as it is at 0 K, whether or not that survives to this temperature.", "The force constants were fitted to the forces in 140 randomly displaced supercells, with Born charges found by perturbation theory with r²SCAN.", "The strongest bonds set the cubic forces' share, which says little of a loosely held atom.", "The carriers' medians are weighted by the heat that each mode carries, and that of the free path needn't be the product of the other two. These medians follow whichever modes still carry the heat, so more scattering can raise them.", "Branches are counted from the lowest at each wavevector.", "The phonons' mesh has 1,210 wavevectors, and a listed mode's share of the heat is that of all its equivalent wavevectors together. The modes nearest Γ also stand for the longer waves that the mesh misses, so their shares, and those of the lowest frequencies, depend on the mesh. The four-phonon rates are sampled at random, so the lifetime and share of a mode that is scattered mostly that way can be far off.", "Tunnelling between branches is in the conductivity, and is left out of the shares of the heat and of the medians.", "The grains' walls are taken to scatter every phonon. The values by axis within one grain have the bulk crystal's tunnelling.", "Wavevectors q are in the reciprocal axes of the conventional cell.", "The remaining notes are on the crystal's structure and ground state.", "r²SCAN puts Cu's and Ag's filled d levels too high, so such a compound's gap is typically 0.6 to 1.1 eV too narrow, and can close."], "structure": {"cell": {"a": 5.427, "c": 10.775}, "sites": [["Cu", "4d", 0, 0.5, 0.25], ["In", "2a", 0, 0, 0], ["Ga", "2b", 0, 0, 0.5], ["S", "8i", 0.2346, 0.2346, 0.3672]], "relaxed_in": "r²SCAN", "starting_structure": "a calculated one from the Alexandria database"}, "values": {"conductivity_W_per_m_K": 8.3, "conductivity_by_axis_W_per_m_K": {"a": 8.9, "b": 8.9, "c": 7.2}, "isotopically_pure_conductivity_W_per_m_K": 8.4, "conductivity_in_100_nm_grains_W_per_m_K": 3.4, "conductivity_by_axis_within_one_100_nm_grain_W_per_m_K": {"a": 3.7, "b": 3.7, "c": 2.8}, "frequency_below_which_heat_is_carried_in_100_nm_grains_cm-1": {"50%": 51, "90%": 111}, "percent_of_heat_by_the_lowest_three_branches_in_100_nm_grains": 79, "lattice_thermal_diffusivity_mm2_per_s": 4.4, "isochoric_heat_capacity_MJ_per_m3_K": 1.9, "heat_carriers": {"median_free_path_nm": 160, "median_speed_km_per_s": 2.5, "median_lifetime_ps": 67, "percent_of_heat_capacity_that_carries_half_the_heat": 0.45}, "frequency_below_which_heat_is_carried_cm-1": {"50%": 39, "90%": 69}, "percent_of_heat_by_frequency_cm-1": {"0 to 20": 19, "20 to 30": 18, "30 to 40": 14, "40 to 50": 23, "50 to 60": 10, "60 to 70": 5, "70 to 80": 3, "80 to 90": 1, "90 to 100": 1, "over 100": 5}, "percent_of_heat_by_branch": {"1": 37, "2": 32, "3": 23, "4": 1, "5": 1, "6": 1, "7 to 24": 6}, "modes_that_carry_the_most_heat": [{"branch": 3, "at": "q = (1/11, 0, 0)", "equivalent_wavevectors": 4, "frequency_cm-1": 27, "speed_km_per_s": 4.8, "lifetime_ps": 140, "percent_of_heat": 5.9}, {"branch": 3, "at": "q = (1/11, 0, 1/5)", "equivalent_wavevectors": 8, "frequency_cm-1": 42, "speed_km_per_s": 4.8, "lifetime_ps": 72, "percent_of_heat": 5.6}, {"branch": 2, "at": "q = (1/11, 0, 0)", "equivalent_wavevectors": 4, "frequency_cm-1": 17, "speed_km_per_s": 3.0, "lifetime_ps": 320, "percent_of_heat": 5.3}, {"branch": 1, "at": "q = (1/11, 0, 0)", "equivalent_wavevectors": 4, "frequency_cm-1": 17, "speed_km_per_s": 2.9, "lifetime_ps": 280, "percent_of_heat": 4.3}, {"branch": 1, "at": "q = (1/11, 0, 1/5)", "equivalent_wavevectors": 8, "frequency_cm-1": 17, "speed_km_per_s": 2.0, "lifetime_ps": 270, "percent_of_heat": 3.7}, {"branch": 3, "at": "q = (1/11, 1/11, 0)", "equivalent_wavevectors": 4, "frequency_cm-1": 42, "speed_km_per_s": 5.0, "lifetime_ps": 83, "percent_of_heat": 3.4}, {"branch": 3, "at": "q = (0, 0, 1/5)", "equivalent_wavevectors": 2, "frequency_cm-1": 29, "speed_km_per_s": 4.6, "lifetime_ps": 100, "percent_of_heat": 2.3}, {"branch": 2, "at": "q = (1/11, 0, 1/5)", "equivalent_wavevectors": 8, "frequency_cm-1": 26, "speed_km_per_s": 3.0, "lifetime_ps": 71, "percent_of_heat": 2.2}], "heat_capacity_weighted_anharmonic_linewidth_percent_of_frequency": 2.2, "cubic_forces_at_classical_thermal_displacements_percent_of_harmonic": 21, "four_phonon_percent_of_heat_carrying_phonons_scattering": 15, "tunnelling_percent_of_conductivity": 2}, "ground_state": {"method": "r²SCAN", "program": "dft", "energy_above_hull_meV_per_atom": 3, "magnetic_order": "none"}, "notes_on_the_results": {"notes": ["The conductivity would be 19% higher without four-phonon scattering, and unchanged in the relaxation-time approximation.", "Our own correction for the longest sound waves, which phono3py's mesh samples poorly, gives 17% of the conductivity.", "Tunnelling isn't calculated again for the mean values without four-phonon scattering, with one isotope of each element and in grains, but is held at 0.13 W/(m K).", "By the fitted force constants, the lowest optical mode at Γ is 73 cm⁻¹, moving the atoms mostly perpendicular to c, with 46% of its kinetic energy on Cu, 34% on In and 15% on S; and the lowest mode of the waves that double the cell, at q = (1/2, 1/2, 0), is 58 cm⁻¹, moving the atoms mostly perpendicular to c, with 58% of its kinetic energy on In, 22% on Ga and 20% on S.", "A separate calculation of its harmonic spectrum, by frozen waves, found no imaginary mode at its own wavevectors."]}, "run_times": {"this_property": ["Drawing of randomly displaced supercells: 1 s on 4 vCPUs (AMD EPYC).", "r²SCAN single point, 70 runs: from 8 s (40 atoms, 9 k-points) to 24 s (40 atoms, 12 k-points) on 16 vCPUs, summing to 16 min.", "r²SCAN single point, 74 runs: from 14 s (24 atoms, 9 k-points) to 42 s (32 atoms, 12 k-points) on 4 vCPUs (AMD EPYC), summing to 31 min.", "r²SCAN DFPT permittivity and Born charges with their ground state (8 atoms, 245 k-points, further k-points of its own for the field's response): 1.9 min on 4 vCPUs (Intel Xeon 6975P-C).", "phono3py and FourPhonon, phonon Boltzmann transport with three-phonon scattering and randomly sampled four-phonon processes, after a fit of force constants to given forces (8 atoms, 1,210 three-phonon q-points): 3.8 min on 16 vCPUs (AMD EPYC).", "Together these used 7.4 vCPU-hours."]}}